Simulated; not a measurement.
{"material": "amorphous La₂O₃", "defect": "interstitial Ni", "method": "These results are calculated by density functional theory, in the hybrid HSE06 unless a key names another functional. The film is modelled by 6 periodic cells, with no surface, which were chosen from 9 for a low energy and a wide gap. First the learned potential PET-MAD-S 1.6 quenched them from the melt at about 400 K/ps, with springs to keep hot anions from pairing. r²SCAN then aged each by keeping whichever of over 100 local disturbances lowered it, and r²SCAN+rVV10 relaxed it to zero stress. Plain r²SCAN then relaxed its atoms once more. Each site is a random hollow of a cell. The film only relaxes about the defect, and isn't melted or annealed with it, so an impurity that was there during growth may be bonded otherwise. The search can move the defect by a bond or more, and to another place at each charge. Our plane-wave PAW DFT code relaxed each charge at fixed volume and spin, first in r²SCAN (500 eV) from distorted starts and from the neighbouring charges' structures, and then in HSE06 (450 eV) from the best of those, and at some sites also from the bond that two holes make in the cell with nothing added, at Γ. Spin–orbit coupling and zero-point motion are left out. Charged cells have Kumagai and Oba's correction, and vertical levels that of Gake et al., both in our own code, with the film's dielectric constants from perturbation theory in r²SCAN, at Γ in one to three of its cells. A carrier that is trapped away from the defect gets a point charge of its own, even in a neutral cell. Where such a neutral has one pair and no spin, the defect's point charge is shifted by the dipole of the ions' moves. With a distant carrier the correction is rough, and can be off by more than the error stated below.", "known_error": "In our tests, mostly on vacancies, H and main-group guests in oxides and nitrides, a site's thermodynamic level in HSE06 moved by 0.05 eV in VASP at the same structures (root mean square), by 0.2 in a cell four times as large, and by 0.2 with 60% more starts, which moved a mean of six sites by 0.1. Most hardly moved, and a few by 1 eV or more. Those starts moved HSE06's vertical levels by 0.4 eV, and formation energies in both HSE06 and r²SCAN by 0.2, apart from two sites in Si₃N₄. Where we compared them, HSE06's gaps of such cells lay from about 1.5 eV under measured ones (SiO₂ and AlN) to about 1 over (Nb₂O₅), so whether a level near an edge is in a real film's gap isn't settled.", "check_against_measurements": "In HSE06, eleven vertical levels in amorphous oxides were 0.9 eV from measured absorption, photoemission and detrapping energies (root mean square), which misses our bar of 0.6, though an absorption also has the attraction that these leave out. The error in a change was 1.2 eV, against 2.1 for predicting none. HSE06's thermodynamic levels in two silicate glasses failed against redox potentials in melts: under 80% of pairs were in order, and changes were worse than predicting none. A melt compensates each charge and these cells don't, and the errors follow the defect's charge, by about 1 eV for each unit.", "definitions": "A level is the Fermi level at which two relaxed charges are equal in energy, whatever barrier lies between them. A vertical level keeps the atoms of its first charge, and has no attraction between electron and hole. Each method's edges are its own highest filled and lowest empty levels of the same cell with nothing added. They can be tail states, and they and the film's own traps can lie on the miscoordinated atoms that a fast quench leaves. U is the level at which a charge gains an electron less that at which it loses one. It is given only at sites where every carrier is on or beside the defect, and the spin on the Ni changes in both steps with no bond between anions made or broken, so its mean needn't be the difference of the mean levels. A carrier counts as spread if under about half of it lies in a sphere of 15 atoms' volume. So small a cell can't hold a shallow, hydrogen-like state. A state with no unpaired electron is spin-restricted. Each method has its own state of each charge, which is the lowest that it found before any correction, except that one with a spread carrier has to be 0.7 eV lower to count, and one with a carrier trapped elsewhere 0.5 eV. Charges that weren't tried can be lower, as the film itself can trap further carriers. A bond is any contact within 0.45 Å of the covalent radii's sum that no third atom bridges at over 80°. But two cations, or two anions, that have two N or O neighbours in common count as bonded only if they share a filled orbital near the gap. Formation energies have the Fermi level at the method's own valence edge, and exchange atoms with fcc Ni. They leave out what the glass itself gained, where undoing the defect shows a gain. If the Ni held all the change, its formal valence would be the charge. An atom's spin or share is that in its Voronoi cell. Where a state lists contacts between the film's cations, two that have an N or O neighbour in common appear only if they share a filled orbital near the gap. A real bond can be missing from that list.", "charges_tried": ["+4", "+3", "+2", "+1", "0"], "site": "2 of 6", "place_angstrom": [4.61, 10.62, 3.71], "the_host_cells_atoms_by_number_of_bonds_in_r2scan": {"La": {"5": 3, "6": 22, "7": 17}, "O": {"3": 2, "4": 45, "5": 16}}, "structure_before_relaxing_made_from_the_r2scan_host": {"lattice_angstrom": [[12.335, 0.01, 0.877], [-0.002, 11.913, -0.196], [0.878, -0.191, 12.396]], "positions_angstrom": {"La1": [11.72, 5.11, 2.46], "La2": [-0.55, 11.29, 6.89], "La3": [0.9, 1.71, 1.1], "La4": [11.91, 8.24, 10.0], "La5": [2.47, 1.95, 6.88], "La6": [9.35, 4.81, 5.57], "La7": [5.28, 7.83, 4.28], "La8": [2.35, 6.82, 10.93], "La9": [1.89, 8.21, 2.51], "La10": [5.73, 7.85, 12.79], "La11": [8.53, 6.84, 8.87], "La12": [2.26, 8.27, 6.53], "La13": [7.99, 1.18, 5.45], "La14": [11.58, 1.24, 11.37], "La15": [8.39, 9.95, 6.96], "La16": [6.01, 4.24, 5.28], "La17": [12.45, 4.73, 8.74], "La18": [10.78, 10.87, 4.15], "La19": [6.68, 4.96, 1.93], "La20": [8.9, 7.6, 3.57], "La21": [12.09, 2.6, 5.4], "La22": [7.6, 1.67, 12.26], "La23": [9.28, 2.29, 2.24], "La24": [8.81, 10.61, 10.52], "La25": [4.78, 1.64, 3.23], "La26": [5.71, 0.94, 9.25], "La27": [4.99, 11.0, 5.89], "La28": [4.18, 5.23, 8.03], "La29": [11.47, 10.15, 0.89], "La30": [1.86, 11.37, 3.78], "La31": [7.36, 10.86, 2.18], "La32": [6.46, 4.61, 10.71], "La33": [4.02, 11.33, 0.02], "La34": [5.31, 8.68, 8.92], "La35": [8.42, 8.11, 0.33], "La36": [2.36, 10.85, 9.66], "La37": [3.16, 4.82, 1.18], "La38": [2.68, 2.66, 10.33], "La39": [10.42, 4.86, 11.69], "La40": [9.26, 2.66, 8.71], "La41": [11.43, 7.8, 6.16], "La42": [2.6, 4.99, 4.57], "O43": [13.7, 0.99, 9.83], "O44": [10.68, 9.62, 11.58], "O45": [9.04, 0.3, 3.48], "O46": [5.75, 0.48, 1.49], "O47": [4.12, 3.51, 6.28], "O48": [9.9, 0.02, 6.37], "O49": [3.83, 12.54, 10.68], "O50": [4.22, 10.81, 8.15], "O51": [10.41, 9.34, 8.23], "O52": [6.82, 8.51, 2.63], "O53": [7.16, 2.91, 3.63], "O54": [9.44, 6.22, 1.58], "O55": [1.07, 9.84, 7.94], "O56": [4.53, 5.93, 11.65], "O57": [6.68, -0.18, 10.95], "O58": [13.6, 3.72, 6.82], "O59": [6.92, 11.98, 7.09], "O60": [12.28, 0.83, 3.84], "O61": [8.77, 4.7, 9.81], "O62": [4.46, 9.42, 14.0], "O63": [2.85, 0.79, 2.04], "O64": [1.49, 7.08, 4.57], "O65": [8.97, 3.46, 13.06], "O66": [13.6, 8.9, 11.7], "O67": [9.36, 6.72, 6.78], "O68": [0.82, 0.82, 5.74], "O69": [2.44, 3.52, 12.39], "O70": [7.61, 9.08, 9.07], "O71": [3.99, 6.8, 2.36], "O72": [4.2, 6.32, 5.82], "O73": [7.81, 3.28, 6.62], "O74": [9.55, 9.46, 2.18], "O75": [2.21, 4.11, 8.59], "O76": [9.97, 7.04, 10.69], "O77": [10.15, 0.45, 9.63], "O78": [0.04, 12.14, -0.8], "O79": [4.74, 3.26, 9.47], "O80": [6.17, 6.3, 8.95], "O81": [8.75, 0.69, 0.34], "O82": [6.63, 6.41, 0.06], "O83": [4.5, 4.07, 3.35], "O84": [7.11, 6.02, 4.21], "O85": [11.06, 3.02, 0.91], "O86": [7.36, 2.37, 10.06], "O87": [0.24, 6.95, 7.19], "O88": [5.2, 3.7, 0.49], "O89": [6.73, 9.67, 0.01], "O90": [1.15, 6.62, 0.94], "O91": [3.41, 9.48, 4.81], "O92": [10.41, 3.51, 3.92], "O93": [3.61, 9.33, -1.38], "O94": [6.29, -0.03, 4.3], "O95": [11.18, 3.22, 10.17], "O96": [3.25, 7.37, 8.6], "O97": [12.62, 5.98, 11.01], "O98": [12.51, -1.95, 6.03], "O99": [9.59, 9.13, 5.15], "O100": [1.11, 3.88, 2.87], "O101": [6.24, 9.04, 6.2], "O102": [10.73, 3.74, 7.1], "O103": [12.7, 9.93, 2.89], "O104": [10.87, 6.38, 4.28], "O105": [3.54, 0.73, 5.07], "Ni106": [4.61, 10.62, 3.71]}}, "gap_in_hse06_ev": 4.82, "gap_in_r2scan_ev": 3.8, "levels": [{"charges": "+4/+3", "above_valence_edge_in_hse06_ev": 1.68, "below_conduction_edge_in_hse06_ev": 3.14, "above_valence_edge_in_r2scan_ev": 0.57, "notes_on_hse06": ["Here a carrier lies mainly on the film's atoms beyond the defect's first neighbours at charge +4, in a trap that the film has anyway or that the defect made."]}, {"charges": "+3/+2", "above_valence_edge_in_hse06_ev": 0.83, "below_conduction_edge_in_hse06_ev": 3.99, "above_valence_edge_in_r2scan_ev": 0.47}, {"charges": "+2/+1", "above_valence_edge_in_hse06_ev": 2.4, "below_conduction_edge_in_hse06_ev": 2.42, "above_valence_edge_in_r2scan_ev": 1.62}, {"charges": "+1/0", "above_valence_edge_in_hse06_ev": 3.59, "below_conduction_edge_in_hse06_ev": 1.23, "above_valence_edge_in_r2scan_ev": 2.56}, {"charges": "+4/+2", "above_valence_edge_in_hse06_ev": 1.26, "below_conduction_edge_in_hse06_ev": 3.57, "above_valence_edge_in_r2scan_ev": 0.52, "notes_on_hse06": ["Here a carrier lies mainly on the film's atoms beyond the defect's first neighbours at charge +4, in a trap that the film has anyway or that the defect made."]}], "vertical_levels": [{"from_charge": "+3", "to_charge": "+2", "above_valence_edge_in_hse06_ev": 2.12, "below_conduction_edge_in_hse06_ev": 2.7}, {"from_charge": "+2", "to_charge": "+3", "above_valence_edge_in_hse06_ev": -0.35, "below_conduction_edge_in_hse06_ev": 5.17, "notes_on_hse06": ["Here it lies within the valence band."]}, {"from_charge": "+2", "to_charge": "+1", "above_valence_edge_in_hse06_ev": 3.79, "below_conduction_edge_in_hse06_ev": 1.03}, {"from_charge": "+1", "to_charge": "+2", "above_valence_edge_in_hse06_ev": 1.07, "below_conduction_edge_in_hse06_ev": 3.76}, {"from_charge": "0", "to_charge": "+1", "above_valence_edge_in_hse06_ev": 2.22, "below_conduction_edge_in_hse06_ev": 2.6}], "u_by_charge_in_hse06_ev": {"+2": 1.57, "+1": 1.19}, "states_in_hse06": [{"charge": "+4", "unpaired_electrons": 2, "carriers": "some trapped elsewhere in the film", "lowest_of_the_charges_tried_at_fermi_levels": "below 1.26 eV", "formation_energy_in_r2scan_ev": -3.57, "correction_included_in_hse06_ev": 1.25, "bonds_of_the_added_Ni": "O at 1.88, O at 2.02, O at 2.02, O at 2.07 Å", "new_bonds_between_anions": ["O75–O97 at 1.46 Å"], "atoms_with_most_spin": [{"atom": "Ni106", "spin": 1.69}], "trapped_pairs": [{"what": "two holes, in a new bond", "mainly_on": [{"atom": "O75", "from_the_added_atom_angstrom": 8.6, "bonds": "O at 1.46, La at 2.53, La at 2.53, La at 2.76 Å"}, {"atom": "O97", "from_the_added_atom_angstrom": 8.6, "bonds": "O at 1.46, La at 2.60, La at 2.65, La at 2.94 Å"}]}], "other_minima": [{"uncorrected_energy_over_this_in_hse06_ev": 0.86, "unpaired_electrons": 2}, {"uncorrected_energy_over_this_in_hse06_ev": 0.86, "unpaired_electrons": 4}, {"uncorrected_energy_over_this_in_hse06_ev": 1.6, "unpaired_electrons": 2, "carriers": "on or beside the defect"}], "unpaired_electrons_tried_in_either_method": [0, 2, 4], "starts": {"HSE06": 4, "r²SCAN": 27}, "largest_force_ev_per_angstrom": 0.028, "relaxed_positions_of_atoms_that_moved_over_0.15_angstrom": {"La3": [0.92, 1.56, 1.04], "La4": [12.05, 8.34, 9.84], "La7": [5.48, 7.68, 4.57], "La8": [2.74, 7.12, 10.99], "La10": [5.95, 7.82, 12.96], "La11": [8.67, 6.74, 8.94], "La16": [5.99, 4.1, 5.37], "La17": [12.09, 4.85, 8.51], "La19": [6.53, 4.83, 2.04], "La20": [8.99, 7.54, 3.42], "La28": [4.15, 5.44, 8.13], "La31": [7.57, 10.92, 1.96], "La34": [5.47, 8.79, 9.02], "La35": [8.67, 7.99, 0.13], "La36": [2.32, 11.0, 9.59], "La38": [2.57, 2.84, 10.42], "La39": [10.35, 4.63, 11.79], "O43": [13.78, 1.22, 9.86], "O44": [10.73, 9.56, 11.44], "O47": [4.05, 3.67, 6.45], "O48": [9.82, -0.15, 6.29], "O49": [3.73, 12.65, 10.78], "O50": [4.27, 10.92, 8.27], "O51": [10.55, 9.26, 8.06], "O52": [6.45, 8.9, 2.81], "O53": [7.03, 2.74, 3.69], "O54": [9.81, 6.28, 1.47], "O55": [1.11, 9.99, 7.84], "O56": [4.67, 5.96, 11.79], "O58": [13.56, 3.8, 7.01], "O62": [4.61, 9.53, 14.12], "O65": [8.89, 3.4, 13.19], "O67": [10.16, 6.15, 7.3], "O69": [2.39, 3.43, 12.57], "O70": [7.82, 9.02, 9.1], "O72": [4.07, 6.46, 5.97], "O75": [1.97, 5.05, 9.34], "O76": [10.36, 6.78, 10.59], "O79": [4.53, 3.4, 9.48], "O82": [6.81, 6.39, 0.24], "O84": [7.23, 5.95, 4.32], "O85": [10.91, 3.08, 0.7], "O87": [0.56, 7.04, 7.14], "O89": [6.96, 9.54, -0.01], "O91": [3.7, 9.52, 4.59], "O93": [3.64, 9.16, -1.2], "O94": [6.15, -0.31, 4.17], "O96": [3.43, 7.64, 8.63], "O97": [13.15, 5.77, 10.75], "O99": [9.54, 8.93, 5.15], "O100": [1.15, 4.04, 3.02], "O101": [6.2, 9.02, 6.45], "O102": [10.7, 3.42, 7.03], "Ni106": [4.92, 10.18, 3.11]}}, {"charge": "+3", "unpaired_electrons": 3, "carriers": "on or beside the defect", "formation_energy_in_r2scan_ev": -3.0, "correction_included_in_hse06_ev": 0.93, "bonds_of_the_added_Ni": "O at 1.79, O at 1.87, O at 1.88, O at 1.91 Å", "atoms_with_most_spin": [{"atom": "Ni106", "spin": 2.0}, {"atom": "O62", "spin": 0.29, "from_the_added_atom_angstrom": 1.8, "bonds": "Ni at 1.79, La at 2.47, La at 2.58, La at 2.60 Å"}, {"atom": "O52", "spin": 0.26, "from_the_added_atom_angstrom": 1.9, "bonds": "Ni at 1.87, La at 2.45, La at 2.73, La at 2.87, La at 2.95 Å"}, {"atom": "O91", "spin": 0.2, "from_the_added_atom_angstrom": 1.9, "bonds": "Ni at 1.91, La at 2.44, La at 2.56, La at 2.87, La at 2.94, La at 3.08 Å"}], "other_minima": [{"uncorrected_energy_over_this_in_hse06_ev": 0.28, "unpaired_electrons": 1}, {"uncorrected_energy_over_this_in_hse06_ev": 2.23, "unpaired_electrons": 3, "carriers": "some trapped elsewhere in the film"}], "unpaired_electrons_tried_in_either_method": [1, 3], "starts": {"HSE06": 3, "r²SCAN": 29}, "largest_force_ev_per_angstrom": 0.018, "relaxed_positions_of_atoms_that_moved_over_0.15_angstrom": {"La7": [5.43, 7.45, 4.62], "La12": [2.23, 8.34, 6.73], "La15": [8.32, 9.81, 6.92], "La16": [5.9, 3.87, 5.36], "La19": [6.6, 4.81, 2.02], "La24": [8.8, 10.56, 10.38], "La25": [4.63, 1.53, 3.02], "La26": [5.81, 1.32, 9.01], "La28": [4.25, 5.03, 8.14], "La30": [1.64, 11.51, 3.73], "La31": [7.55, 11.03, 1.85], "La32": [6.54, 4.68, 10.82], "La33": [4.15, 11.39, -0.36], "La34": [5.28, 8.52, 8.9], "La36": [2.28, 10.83, 9.53], "La40": [9.4, 2.77, 8.74], "La42": [2.52, 5.11, 4.39], "O46": [5.74, 0.51, 1.25], "O47": [4.73, 2.7, 6.97], "O48": [9.77, -0.07, 6.36], "O49": [3.95, 12.45, 10.2], "O50": [3.75, 10.07, 7.78], "O51": [10.28, 9.45, 8.33], "O52": [6.35, 8.75, 2.77], "O53": [7.04, 2.69, 3.64], "O54": [9.65, 6.34, 1.55], "O55": [0.9, 9.81, 7.92], "O57": [6.77, -0.07, 10.76], "O58": [13.79, 3.77, 6.75], "O59": [6.8, 11.83, 6.94], "O62": [4.67, 9.63, 14.06], "O63": [2.74, 0.83, 1.89], "O64": [1.55, 7.25, 4.59], "O68": [0.69, 0.9, 5.7], "O72": [4.38, 5.72, 5.84], "O73": [7.96, 3.15, 6.59], "O75": [2.27, 3.87, 8.53], "O79": [4.75, 3.43, 9.82], "O82": [6.64, 6.44, 0.26], "O83": [4.39, 3.89, 3.47], "O84": [7.21, 5.87, 4.25], "O86": [7.4, 2.52, 9.96], "O91": [3.75, 9.37, 4.44], "O94": [5.9, -0.52, 3.91], "O96": [3.23, 7.15, 8.56], "O101": [6.14, 8.88, 6.3], "O102": [10.84, 3.88, 7.13], "O105": [3.45, 0.64, 4.99], "Ni106": [4.92, 9.93, 3.05]}}, {"charge": "+2", "unpaired_electrons": 2, "carriers": "on or beside the defect", "lowest_of_the_charges_tried_at_fermi_levels": "above 1.26 eV and below 2.40 eV", "formation_energy_in_r2scan_ev": -2.54, "correction_included_in_hse06_ev": 0.49, "bonds_of_the_added_Ni": "O at 1.88, O at 2.02, O at 2.03, O at 2.06 Å", "atoms_with_most_spin": [{"atom": "Ni106", "spin": 1.69}], "other_minima": [{"uncorrected_energy_over_this_in_hse06_ev": 0.42, "unpaired_electrons": 0}], "unpaired_electrons_tried_in_either_method": [0, 2], "starts": {"HSE06": 3, "r²SCAN": 17}, "largest_force_ev_per_angstrom": 0.013, "relaxed_positions_of_atoms_that_moved_over_0.15_angstrom": {"La7": [5.39, 7.54, 4.52], "La12": [2.23, 8.37, 6.7], "La13": [7.9, 1.06, 5.45], "La16": [5.91, 3.93, 5.34], "La19": [6.62, 4.82, 2.01], "La25": [4.66, 1.52, 3.07], "La26": [5.81, 1.28, 9.05], "La28": [4.25, 5.03, 8.12], "La30": [1.66, 11.48, 3.75], "La31": [7.54, 10.98, 1.94], "La33": [4.1, 11.36, -0.31], "La34": [5.27, 8.52, 8.88], "La40": [9.38, 2.75, 8.73], "La42": [2.53, 5.12, 4.4], "O46": [5.72, 0.44, 1.31], "O47": [4.71, 2.75, 6.93], "O48": [9.74, -0.09, 6.37], "O49": [3.94, 12.45, 10.23], "O50": [3.74, 10.09, 7.79], "O51": [10.28, 9.43, 8.33], "O52": [6.48, 8.79, 2.8], "O53": [7.06, 2.73, 3.6], "O54": [9.61, 6.32, 1.55], "O55": [0.89, 9.82, 7.92], "O57": [6.75, -0.08, 10.79], "O58": [13.79, 3.77, 6.76], "O59": [6.79, 11.83, 7.0], "O63": [2.75, 0.8, 1.91], "O64": [1.53, 7.23, 4.59], "O72": [4.38, 5.77, 5.82], "O73": [7.95, 3.14, 6.58], "O75": [2.26, 3.88, 8.53], "O79": [4.76, 3.41, 9.81], "O82": [6.64, 6.42, 0.25], "O83": [4.38, 3.89, 3.47], "O84": [7.19, 5.88, 4.24], "O91": [3.66, 9.41, 4.47], "O94": [6.06, -0.39, 4.05], "O96": [3.22, 7.15, 8.55], "O101": [6.13, 8.88, 6.3], "O102": [10.84, 3.86, 7.13], "O105": [3.45, 0.65, 4.99], "Ni106": [4.89, 10.05, 3.01]}}, {"charge": "+1", "unpaired_electrons": 1, "carriers": "on or beside the defect", "lowest_of_the_charges_tried_at_fermi_levels": "above 2.40 eV and below 3.59 eV", "formation_energy_in_r2scan_ev": -0.92, "correction_included_in_hse06_ev": 0.19, "bonds_of_the_added_Ni": "O at 1.88, O at 2.04, O at 2.05, La at 3.18 Å", "atoms_with_most_spin": [{"atom": "Ni106", "spin": 0.93}], "other_minima": [{"uncorrected_energy_over_this_in_hse06_ev": 0.3, "unpaired_electrons": 1}], "unpaired_electrons_tried_in_either_method": [1, 3], "starts": {"HSE06": 2, "r²SCAN": 18}, "largest_force_ev_per_angstrom": 0.027, "relaxed_positions_of_atoms_that_moved_over_0.15_angstrom": {"La7": [5.4, 7.65, 4.36], "La12": [2.25, 8.39, 6.67], "La13": [7.85, 1.09, 5.46], "La16": [5.9, 4.02, 5.28], "La25": [4.64, 1.55, 3.08], "La26": [5.81, 1.27, 9.09], "La28": [4.25, 5.05, 8.08], "La30": [1.65, 11.48, 3.79], "La33": [4.08, 11.36, -0.27], "La34": [5.26, 8.52, 8.9], "La42": [2.52, 5.15, 4.41], "O46": [5.72, 0.44, 1.34], "O47": [4.66, 2.88, 6.88], "O48": [9.71, -0.06, 6.37], "O49": [3.94, 12.45, 10.26], "O50": [3.76, 10.08, 7.81], "O51": [10.26, 9.45, 8.36], "O52": [6.84, 8.36, 2.59], "O53": [7.03, 2.73, 3.6], "O54": [9.58, 6.28, 1.55], "O55": [0.9, 9.83, 7.92], "O57": [6.74, -0.07, 10.82], "O58": [13.77, 3.8, 6.77], "O59": [6.76, 11.87, 7.02], "O63": [2.77, 0.83, 1.87], "O64": [1.49, 7.24, 4.57], "O68": [0.68, 0.91, 5.73], "O72": [4.37, 5.89, 5.76], "O73": [7.93, 3.16, 6.58], "O75": [2.26, 3.92, 8.54], "O79": [4.75, 3.4, 9.78], "O83": [4.35, 3.92, 3.45], "O84": [7.22, 5.85, 4.28], "O91": [3.5, 9.44, 4.58], "O94": [5.98, -0.4, 4.07], "O96": [3.22, 7.16, 8.55], "Ni106": [4.53, 10.34, 3.06]}}, {"charge": "0", "unpaired_electrons": 0, "carriers": "on or beside the defect", "lowest_of_the_charges_tried_at_fermi_levels": "above 3.59 eV", "formation_energy_in_r2scan_ev": 1.64, "bonds_of_the_added_Ni": "O at 1.79, O at 1.85, La at 2.75, La at 2.78, La at 2.82, La at 3.75 Å", "other_minima": [{"uncorrected_energy_over_this_in_hse06_ev": 0.1, "unpaired_electrons": 0}, {"uncorrected_energy_over_this_in_hse06_ev": 0.28, "unpaired_electrons": 2, "carriers": "some trapped elsewhere in the film"}], "unpaired_electrons_tried_in_either_method": [0, 2], "starts": {"HSE06": 3, "r²SCAN": 20}, "largest_force_ev_per_angstrom": 0.044, "relaxed_positions_of_atoms_that_moved_over_0.15_angstrom": {"La7": [5.39, 7.75, 4.39], "La8": [2.26, 6.66, 10.8], "La9": [1.74, 8.04, 2.42], "La30": [1.72, 11.42, 3.82], "O62": [4.45, 9.39, 13.81], "O69": [2.46, 3.37, 12.42], "O75": [2.25, 4.46, 8.9], "O90": [1.04, 6.52, 0.81], "O91": [3.52, 9.45, 5.0], "O97": [12.45, 6.02, 10.96], "Ni106": [3.8, 9.74, 3.19]}}]}